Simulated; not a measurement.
{"formula": "Fe4CoGa2", "space_group": "R-3m", "property": "magnetocrystalline anisotropy and orbital moments", "method": {"name": "r²SCAN with spin–orbit coupling, in the projected form, by second variation, summed by tetrahedra", "program": "dft", "known_error": "On 20 ferromagnetic metals in our tests, given their measured structures and orders, it had the measured easy direction for 16 and the anisotropy constant within a factor of two for 10, but another order can reverse its sign. r²SCAN has no unique form for spins that can tilt. On 60 random magnets with small cells, in the DFT code but with smearing, older PAW data and coarser k-meshes, the spin–orbit part in its multicollinear form, which we trust less, differed from the projected form's by a median of 21%, and had the other sign for 6. In the projected form, second variation came within 10% of self-consistent runs for 56 of the 58 of those that had both."}, "notes": ["The anisotropy is for 0 K, and includes the dipolar energy. We haven't tested the orbital moments against measurements.", "An element's sites are numbered as they come in the structure.", "The remaining notes are on the crystal's structure and ground state.", "r²SCAN puts the magnetic metals Cr, Fe and Co too low in energy beside many of their compounds, so one that has been made can seem unstable, most of all where that element is among its competing phases.", "r²SCAN can give a metal moments that are too large, or that the real one lacks, and can choose the wrong order."], "structure": {"cell": {"a": 4.099, "c": 17.492}, "sites": [["Fe", "6c", 0, 0, 0.137], ["Fe", "6c", 0, 0, 0.4326], ["Co", "3a", 0, 0, 0], ["Ga", "6c", 0, 0, 0.2812]], "relaxed_in": "r²SCAN", "starting_structure": "a calculated one from the Alexandria database"}, "values": {"anisotropy_constant_MJ_per_m3": -0.95, "anisotropy_energy_meV_per_magnetic_atom": -0.1, "easy_plane_at_right_angles_to": "c", "direction_is_clear_of_the_k_point_error": true, "field_that_turns_it_out_of_the_plane_T": 1.5, "spin_magnetisation_T": 1.58, "orbital_moments_μB": {"spins along c": {"Fe1": 0.05, "Fe2": 0.062, "Co": 0.053}, "spins along a": {"Fe1": 0.052, "Fe2": 0.06, "Co": 0.087}}}, "ground_state": {"method": "r²SCAN", "program": "dft", "energy_above_hull_meV_per_atom": 64, "magnetic_order": "ferromagnetic"}, "notes_on_the_results": {"notes": ["Spin–orbit coupling is added to the collinear state by second variation. In r²SCAN the spin moments within atomic spheres are Fe1 2.70, Fe2 2.60, Co 1.54, Ga −0.09 μB. The magnetic atoms are taken to be those of Fe1, Fe2 and Co.", "The spins lie in the plane at right angles to c. Along c they cost 0.100 meV per magnetic atom more, so K = −0.95 MJ/m³, to within about 0.02 from the k-points and how they are summed.", "In meV per magnetic atom, the energy along a less that along c is made of −0.085 from spin–orbit coupling in second variation with smearing, +0.001 from removing the smearing and −0.017 from the dipolar fields between the atoms (without a sample's shape). Half the change in each element's spin–orbit energy is Fe −0.003, Co −0.085, Ga +0.005. That splits what two elements cause together equally between them, and would add up to the first part if second order were exact.", "Orbital moments are means over a site's atoms, projected on orthogonalised (Löwdin) atomic orbitals, in second variation, and positive where parallel to the atom's spin.", "As a magnet it has no easy axis, and so no magnetic hardness.", "The dipolar part is summed over the spin density of the run without spin–orbit coupling. It leaves out each atom's field on itself, taking an atom to be all the points that lie nearest to it. With touching spheres as the atoms, it would be −0.016 meV per magnetic atom, in place of −0.017.", "In its projected form, r²SCAN sees the spin density only along the direction that is being tested, so a tilt of the spins away from that direction has no exchange field.", "The finest k-mesh has 4,000 points. The directions' energies are summed on it by tetrahedra, which have no smearing but converge more slowly with the k-mesh. The density, the spin and orbital moments and the elements' shares have a Gaussian smearing of 0.1 eV. The PAW data and the cutoff, of 561 eV, are the defaults of the DFT code."]}, "run_times": {"this_property": ["r²SCAN single point (7 atoms, 500 k-points, spin-polarised): 16 s on 4 vCPUs (Intel Xeon).", "NumPy and SciPy, dipolar sum over the spin density: 3 s on 4 vCPUs (Intel Xeon).", "r²SCAN single point with force-theorem magnetic anisotropy, continued from the converged state (7 atoms, 500 k-points, 4,000-point k-mesh for the non-self-consistent bands, spin-polarised): 2.0 min on 4 vCPUs (Intel Xeon).", "Together these used 9.3 vCPU-minutes."]}}